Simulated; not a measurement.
{"formula": "Nd4Si2O7Se3", "space_group": "I4_1/amd", "property": "orbital make-up of the electronic states", "method": {"name": "r²SCAN, with Löwdin's projections of the states", "program": "our DFT code", "known_error": "In our tests on 61 crystals, our DFT code and VASP agreed within 0.05 eV on a centre and 1 point on a share nine times in ten, but another choice of orbitals often changes a share by 10 to 60% of itself, and typically moves a centre by 0.1 eV, or by 0.3 for an early metal's d and 0.7 for a metal's p."}, "notes": ["Our DFT code projects the states on free atoms' orbitals, made orthogonal by Löwdin's method, and our own script averages over energy, so counts and shares are approximate.", "A shell's centre is the mean energy of the middle 80% of its filled states, over all its element's atoms, and its marks are the means around their 10% and 90% points. Its count includes its share of the bonds, so a formally empty shell has one too.", "What a shell has below the lowest energy that is counted, as in the 2s bands of N, O and F, is left out, so its count can be short.", "Energies are from the valence-band top, and states are counted down to −12 eV. A shell may have gaps between its marks, so its centre is a mean and needn't be a level. Weight in a distant band can pull a mark far out, and the centre too.", "The shares of the highest filled and the lowest empty state are means over any states that are degenerate with them. Those within 0.3 eV can differ, since a flatter band nearby can outweigh that state.", "The rest of the states lies in shells that aren't named, such as most elements' outer s, or in no orbital, as between the atoms. Most metals' empty p shells aren't projected on, so their neighbours' counts and shares take in part of that weight.", "The d shell of Nd is wide enough to take in part of the neighbours' states, so its weight in the filled states can be too high.", "These states are calculated without spin–orbit coupling, which would split Se 4p.", "The remaining notes are on the crystal's structure and ground state.", "Nd is calculated as trivalent, with its 4f electrons held in the core, so their moment and levels are left out. Its PAW file is pslibrary's, regenerated with an added f projector that was set by agreement with VASP.", "The gap in r²SCAN is usually too narrow, but the 4f levels that are left out, above all Pr's and Tb's, can really lie inside a wide gap, and make the real one narrower still."], "structure": {"origin_choice": 2, "cell": {"a": 12.124, "c": 14.471}, "sites": [["Nd", "16g", 0.1723, 0.4223, 0.875], ["Nd", "16h", 0, 0.0098, 0.334], ["Si", "16h", 0, 0.1258, 0.0938], ["O", "8e", 0, 0.25, 0.1393], ["O", "16h", 0, 0.0242, 0.1695], ["O", "32i", 0.1177, 0.1093, 0.0412], ["Se", "4a", 0, 0.75, 0.125], ["Se", "4b", 0, 0.25, 0.375], ["Se", "16f", 0.3535, 0, 0]], "relaxed_in": "r²SCAN", "starting_structure": "a calculated one from the Materials Project"}, "values": {"filled_shells": {"Nd 5d": {"electrons_per_atom": 1.4, "centre_eV": -3.61, "lower_mark_eV": -8.5, "upper_mark_eV": -1.1}, "Si 3p": {"electrons_per_atom": 0.9, "centre_eV": -6.21, "lower_mark_eV": -8.1, "upper_mark_eV": -4.5}, "O 2p": {"electrons_per_atom": 5.0, "centre_eV": -4.61, "lower_mark_eV": -7.1, "upper_mark_eV": -2.9}, "Se 4p": {"electrons_per_atom": 4.7, "centre_eV": -1.6, "lower_mark_eV": -3.1, "upper_mark_eV": -0.5}}, "shares_within_0.3_eV_of_the_valence_band_top_percent": {"Se 4p": 81, "O 2p": 11, "Nd 5d": 6, "the rest": 2}, "shares_within_0.3_eV_of_the_conduction_band_bottom_percent": {"Nd 5d": 81, "O 2p": 3, "Se 4p": 2, "Si 3p": 1, "the rest": 13}, "shares_of_the_highest_filled_state_percent": {"Se 4p": 90, "Nd 5d": 5, "O 2p": 3, "the rest": 1}, "shares_of_the_lowest_empty_state_percent": {"Nd 5d": 80, "O 2p": 4, "Si 3p": 1, "the rest": 15}}, "ground_state": {"method": "r²SCAN", "program": "our DFT code", "energy_above_hull_meV_per_atom": 0, "magnetic_order_without_4f_moments": "none"}, "run_times": {"this_property": ["Our DFT code, r²SCAN single point with density of states (64 atoms, 3×3×3 k-mesh, 7×7×7 k-mesh for the density of states): 6.8 min on 16 vCPUs (Intel Xeon)."]}}